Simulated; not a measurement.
{"formula": "Al2O3", "space_group": "Pbcn", "property": "relaxed structure and formation energy", "method": {"name": "r²SCAN", "program": "dft", "known_error": "On oxides and halides in our tests, it missed measured formation enthalpies by 0.07 eV per atom and volumes by 1% on average. Its competing phases and elements may have used any of our builds. Put on one zero, their energies agreed within 0.13 meV per atom in nine of ten, but about one magnetic run in fifty ended in another state."}, "notes": ["A learned potential took the relaxation's first steps, and DFT finished it. No distortion of lower symmetry was looked for, except any that an order of spins or orbitals brings, so the crystal may be unstable against one.", "The hull is built from a list of measured and predicted phases of these elements, in the same method. Most of those were relaxed by a learned potential and then loosely by DFT, which in a few left the potential's cell as it was.", "A label such as O1 counts that element's sites, in the structure's order.", "The formation energy is relative to fcc Al and O₂ molecules.", "The gap in r²SCAN is typically 20 to 30% too narrow, by our tests."], "structure": {"cell": {"a": 7.018, "b": 4.798, "c": 4.939}, "sites": [["Al", "8d", 0.1093, 0.2479, 0.031], ["O", "4c", 0, 0.9501, 0.25], ["O", "8d", 0.1541, 0.393, 0.3981]], "relaxed_in": "r²SCAN", "before_relaxation": {"source": "a calculated one from the Materials Project", "space_group": "Pbcn", "cell": {"a": 7.09, "b": 4.847, "c": 4.985}, "sites": [["Al", "8d", 0.1096, 0.2478, 0.0305], ["O", "4c", 0, 0.9506, 0.25], ["O", "8d", 0.154, 0.393, 0.398]]}}, "values": {"formation_energy_eV_per_atom": -3.207, "energy_above_hull_meV_per_atom": 101, "cohesive_energy_eV_per_atom": 6.35, "band_gap_eV": 6.56, "gap_is_direct": true, "least_direct_gap_eV": 6.56, "density_g_per_cm3": 4.07, "volume_Å3_per_atom": 8.32, "magnetic_order": "none", "dimensions_of_bonding": 3, "is_polar": false, "nearest_neighbours_Å": {"Al–O": 1.85}, "neighbours": {"Al": "6 O at 1.85 to 2.01 Å [AlO₆ octahedron, angles 78 to 108°]", "O1": "4 Al (2 at 1.85 and 2 at 1.95 Å)", "O2": "4 Al at 1.87 to 2.01 Å"}, "shortest_distances_of_other_pairs_Å": {"Al–Al": 2.65}, "lowest_mixture_of_other_formulas": [{"formula": "Al5O8", "space_group": "P6_3mc", "share_of_atoms": 0.975, "formation_energy_eV_per_atom": -3.071, "structure_is_from": "the Materials Project"}, {"formula": "Al", "share_of_atoms": 0.025}], "energy_above_that_mixture_meV_per_atom": -212}, "measured": ["Measured on Al2O3 (phase not stated): band gap 9.2 eV.", "Measured on Al2O3 (α, R-3c): band gap 8.8 eV (direct).", "Measured on Al2O3 (phase not stated): band gap 8.7 eV.", "Measured on Al2O3 (R-3c): band gap 8.8 eV.", "Measured on Al2O3 (phase not stated): band gap 8.8 eV.", "Measured on Al2O3 (hR10, R-3c): band gap 8.7 eV (ceramic, >99% purity).", "Measured on Al2O3 (phase not stated): cohesive energy 6.33 eV per atom (atomization enthalpy at 298 K, from measured heats, thermochemical cycle).", "Measured on Al2O3 (phase not stated): cohesive energy 6.428 eV per atom.", "Measured on Al2O3 (phase not stated): cohesive energy 3077 kJ/mol (atomization enthalpy at 298 K, from tabulated formation and atomization enthalpies, thermochemical cycle).", "Measured on Al2O3 (corundum, R-3c): density 4 g/cm³ (298 K).", "Measured on Al2O3 (α, R-3c): density 3.97 g/cm³ (theoretical density).", "Measured on Al2O3 (phase not stated): density 3.98 g/cm³ (single crystal, whisker).", "Measured on Al2O3 (rhombohedral, R-3c): formation enthalpy -1675.7 kJ/mol (298 K).", "Measured on Al2O3 (phase not stated): formation enthalpy -1676 kJ/mol, or -3.474 eV/atom (298.15 K).", "Measured on Al2O3 (R-3c): volume 8.50 Å³/atom (diffraction).", "Measured on Al2O3 (R-3c): volume 8.48 Å³/atom (diffraction)."], "notes_on_the_results": {"notes": ["Through its 6 O, Al shares a face with 1 Al, edges with 2 Al, and corners with 11 Al (Al–O–Al 109 to 129°).", "The crystal lies 101 meV per atom above another structure of this formula, a measured one (COD 2300448) in space group R-3c. That structure has a formation energy of −3.308 eV per atom and 8.5 Å³ per atom, and is listed with 10 atoms in its primitive cell. On its own mesh of k-points, that structure's gap is 7.1 eV in r²SCAN.", "No moments survive from a start with parallel spins.", "The band gap is direct, at Γ."]}, "run_times": {"relaxation_and_ground_state": ["r²SCAN single point, 2 runs (20 atoms): 8 s (240 k-points) and 14 s (72 k-points, spin-polarised) on 4 vCPUs.", "r²SCAN relaxation (20 atoms, 72 k-points, 5 steps): 15 s on 4 vCPUs (Intel Xeon Platinum 8488C).", "r²SCAN single point with band energies, 2 runs (20 atoms, 72 k-points): 6 s (bands at 66 k-points) and 21 s (bands at 4 k-points) on 4 vCPUs.", "Together these used 4.3 vCPU-minutes."]}}